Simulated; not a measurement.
{"formula": "SrIn", "space_group": "Pmma", "property": "Bader charges", "method": {"name": "r²SCAN, with Bader's analysis of the density", "program": "our DFT code", "known_error": "In our tests on over 100 crystals, our DFT code's and VASP's mean charges of an element differed by 0.01 e in the median, and by about 0.3 e at most, in perchlorates, where our DFT code's match a calculation with all the electrons."}, "notes": ["A Bader charge is not an oxidation state: in a salt it's usually smaller, and in an alloy it also counts how the atoms share the space.", "Our own script averages the atoms' charges, and gives any maximum of the density on a bond between two like atoms of a non-metal or metalloid to those atoms.", "Electrons between the atoms, as in an electride, count as an atom's unless the density has a maximum there."], "caution": "The crystal's structure or ground state is in some doubt; see the notes after the results.", "values": {"mean_charges_e": {"Sr": 1.27, "In": -1.27}, "mean_basin_volumes_Å3": {"Sr": 22.0, "In": 44.1}}, "structure": {"cell": {"a": 5.525, "b": 4.097, "c": 5.836}, "sites": [["Sr", "2e", 0.25, 0, 0.2161], ["In", "2f", 0.25, 0.5, 0.689]], "relaxed_in": "r²SCAN", "starting_structure": "a calculated one from the Alexandria database"}, "ground_state": {"method": "r²SCAN", "program": "our DFT code", "energy_above_hull_meV_per_atom": 21, "magnetic_order": "none"}, "notes_on_the_results": {"notes": ["The remaining notes are on the crystal's structure and ground state.", "The crystal lies 21 meV per atom above another structure of this formula, one from the Materials Project in space group Fdd2."]}, "run_times": {"this_property": ["Our DFT code, r²SCAN single point with Bader charges (4 atoms, 1,584 k-points): 38 s on 4 vCPUs (Intel Xeon)."]}}